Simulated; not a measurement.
{"formula": "Cs5CdNi4F15", "space_group": "P6_3/mmc", "property": "refractive index and optical absorption", "method": {"name": "r²SCAN+U by independent particles, moved to HSE06's gap, without excitons, local fields, phonons or spin–orbit coupling", "program": "dft", "known_error": "We have no test on magnets, and in our tests on 54 other crystals with direct gaps over 1.2 eV, it missed the refractive index measured below the gap by 3% on average."}, "notes": ["In a magnet one shift for all transitions is crude, and those within an ion's own shell, which colour many such crystals, are missing.", "The onsets share the error of HSE06's gap. In our tests on 44 magnetic insulators of 3d metals, HSE06 missed the measured gap, mostly an edge of absorption, by 0.7 eV on average, and was usually too wide.", "The remaining notes are on the crystal's structure and ground state.", "In our tests on five chlorides and bromides, the gap in r²SCAN with a U was up to 1.5 eV too narrow. We have tested no fluoride, whose gap may be several eV too narrow.", "r²SCAN+U can choose the wrong magnetic order, or give one to a crystal that really has none."], "structure": {"cell": {"a": 6.214, "c": 25.199}, "sites": [["Cs", "2c", "1/3", "2/3", 0.25], ["Cs", "4e", 0, 0, 0.1543], ["Cs", "4f", "1/3", "2/3", 0.0569], ["Cd", "2a", 0, 0, 0], ["Ni", "4f", "1/3", "2/3", 0.5912], ["Ni", "4f", "1/3", "2/3", 0.6974], ["F", "6h", 0.809, 0.618, 0.25], ["F", "12k", 0.1743, 0.3486, 0.5494], ["F", "12k", 0.4749, 0.9498, 0.6461]], "relaxed_in": "r²SCAN+U (U = 2.4 eV on Ni)", "starting_structure": "a calculated one from the Materials Cloud three-dimensional crystals database, as copied in the data set Massive Atomic Diversity"}, "values": {"refractive_index_at_long_wavelengths": 1.56, "electronic_permittivity": 2.43, "refractive_index_at_589_nm": 1.57, "refractive_index_at_589_nm_by_polarisation": {"across c": 1.57, "along c": 1.58}, "birefringence_at_long_wavelengths": 0.009, "birefringence_at_589_nm": 0.01, "abbe_number": 72, "onset_of_direct_absorption_at_1_per_μm_eV": 6.16, "onset_above_band_gap_eV": 0.19, "onset_of_direct_absorption_at_10_per_μm_eV": 7.51, "direct_absorption_at_589_nm_per_μm": 0, "efficiency_of_an_ideal_solar_cell_0.5_μm_thick_by_direct_absorption_percent": 0.0}, "ground_state": {"method": "r²SCAN+U", "program": "dft", "energy_above_hull_meV_per_atom": 1, "magnetic_order": "antiferromagnetic"}, "notes_on_the_results": {"notes": ["Every transition is moved up by 1.00 eV, which makes the least direct gap 5.96 eV, as in HSE06. That is also its band gap.", "The transition across r²SCAN+U's least direct gap, at M, is forbidden or nearly so: its Kane energy 2|p|²/m is under 0.01 eV. No transition at that point up to 3.0 eV higher has a mean Kane energy of 1 eV.", "The polarisations' onsets lie close together: their spread, from where one reaches 1 per μm to where all do, is 0.04 eV.", "Up to 13 eV, the mean ε₂, smoothed by 0.1 eV, has peaks of 0.26 at 6.5 eV, 1.1 at 7.9 eV, 1.2 at 9.2 eV and 1.5 at 10.4 eV."]}, "run_times": {"this_property": ["HSE06 single point with band energies (50 atoms, 9 k-points, bands at 4 k-points, spin-polarised): 2.4 min on 32 vCPUs (AMD EPYC).", "r²SCAN+U single point with independent-particle optics (50 atoms, 72 k-points, 451 bands, k·p interpolation between the k-points, spin-polarised): 4.7 min on 16 vCPUs (Intel Xeon).", "r²SCAN+U single point with independent-particle optics (50 atoms, 72 k-points, 1 k-point for the optics, 143 empty bands, spin-polarised): 3.7 min on 16 vCPUs (AMD EPYC).", "Together these used 3.5 vCPU-hours."]}}